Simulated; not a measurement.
{"formula": "Y2Zr2O7", "space_group": "Fd-3m", "property": "lattice thermal conductivity", "of": {"temperature_K": 600}, "method": {"name": "the phonons' Boltzmann equation with three-phonon, four-phonon and isotope scattering, and wave-like tunnelling between branches, on forces from r²SCAN", "program": "The DFT code, phono3py 4.13 and FourPhonon 1.3, with our own scripts for the force constants", "known_error": "In our tests near 300 K, some in PBEsol, crystals that were too anharmonic for this method or had imaginary modes came out at 0.3 to 4 times the measured value."}, "notes": ["The crystal is taken as perfectly ordered, and any mixing of its elements on one kind of site, as in a solid solution, would usually lower the conductivity, and greatly if their masses differ widely.", "Wavevectors q are in the reciprocal axes of the conventional cell.", "The remaining notes are on the crystal's structure and ground state.", "The gap in r²SCAN is typically 20 to 30% too narrow, by our tests."], "caution": "Some of these results are doubtful; see the notes after them.", "structure": {"origin_choice": 2, "cell": {"a": 10.493}, "sites": [["Y", "16c", 0, 0, 0], ["Zr", "16d", 0.5, 0.5, 0.5], ["O", "8a", 0.125, 0.125, 0.125], ["O", "48f", 0.4099, 0.125, 0.125]], "relaxed_in": "r²SCAN", "starting_structure": "a calculated one from the Materials Project"}, "values": {"conductivity_W_per_m_K": null}, "ground_state": {"method": "r²SCAN", "program": "dft", "energy_above_hull_meV_per_atom": 55, "magnetic_order": "none"}, "notes_on_the_results": {"notes": ["The conductivity isn't settled, since at 600 K the calculated widths of its phonons are on average 34.4% of their frequencies, counting none as over 100%, and we trust this perturbation theory only up to 8%. The fitted force constants give no imaginary phonon.", "The solution itself came to 1.15 W/(m K), as a mean over directions. That and the figures below may be far off, and count as no values. In our tests, crystals that were too anharmonic mostly came out at 0.4 to 0.9 times their measured conductivities, but CuI at 4 times. The force constants were fitted to the forces in 32 randomly displaced supercells, with Born charges found by perturbation theory with r²SCAN.", "The heat capacity is 2.95 MJ/(m³ K). In displacements as large as classical thermal motion's, the cubic forces are 19% of the harmonic ones. The strongest bonds set that figure, which says little of a loosely held atom. Over all the modes, most of which carry little heat, the phonons' widths are on average 34.4% of their frequencies. Four-phonon collisions make 35% of the scattering of those that carry the heat.", "Half of the heat is carried by phonons below 116 cm⁻¹, and nine tenths below 451, in a spectrum that reaches 787. Half is carried by free paths of over 0.30 nm, in modes that hold 2.7% of the heat capacity. Half is carried by phonons that are faster than 2.4 km/s, and half by those that live longer than 0.15 ps. These medians follow whichever modes still carry the heat, so more scattering can raise them.", "By frequency, in steps of 100 cm⁻¹ from zero, the shares of the heat are 46, 17, 13, 11, 5 and 4%, with 4% above 600. By branch, counted from the lowest at each wavevector, the first 6 carry 13, 15, 1, 4, 1 and 10%, and the other 60 together 56%.", "These are the 8 modes with the largest shares of the heat on this mesh of 343 wavevectors, each with its number of equivalent wavevectors, its frequency, speed and lifetime, and their joint share: branch 2 at q = (1/7, 1/7, 1/7), ×8, 33 cm⁻¹, 3.8 km/s, 2.0 ps, 8.5%; branch 1 at q = (1/7, 1/7, 1/7), ×8, 33 cm⁻¹, 3.8 km/s, 2.0 ps, 8.5%; branch 6 at q = (2/7, 2/7, 0), ×12, 91 cm⁻¹, 6.2 km/s, 0.41 ps, 5.4%; branch 6 at q = (2/7, 0, 0), ×6, 67 cm⁻¹, 6.7 km/s, 0.42 ps, 3.9%; branch 1 at q = (2/7, 0, 0), ×6, 36 cm⁻¹, 3.6 km/s, 1.2 ps, 3.2%; branch 2 at q = (2/7, 0, 0), ×6, 36 cm⁻¹, 3.6 km/s, 1.2 ps, 3.2%; branch 4 at q = (1/7, 1/7, 1/7), ×8, 57 cm⁻¹, 7.0 km/s, 0.22 ps, 3.2%; branch 2 at q = (2/7, 2/7, 0), ×12, 50 cm⁻¹, 3.5 km/s, 0.63 ps, 2.6%. The modes nearest Γ also stand for the longer waves that the mesh misses, so their shares, and those of the lowest frequencies, depend on the mesh. The four-phonon rates are sampled at random, so the lifetime and share of a mode that is scattered mostly that way can be far off.", "It would be 16% higher without four-phonon scattering, the same with one isotope of each element, and 1% higher by relaxation times. Tunnelling between modes gives 82% of it, or 0.94 W/(m K), which is left out of the shares of the heat above. Our own correction for the longest sound waves, which phono3py's mesh samples poorly, gives 2% of the conductivity. In grains of 100 nm, whose walls scatter every phonon, it is 1.14 W/(m K), or 99% as much. Of the heat in those grains, tunnelling aside, half is carried below 124 cm⁻¹ and nine tenths below 454, and the lowest three branches carry 28%. Tunnelling isn't calculated again for the mean values without four-phonon scattering, with one isotope of each element and in grains, but is held at 0.94 W/(m K).", "By the fitted force constants, the lowest optical mode at Γ is 53 cm⁻¹, with 98% of its kinetic energy on Y; and the lowest mode of the waves that double the cell, at L, is 55 cm⁻¹, moving the atoms mostly across the wavevector, with 99% of its kinetic energy on Y.", "At 600 K its phonons are strongly damped. Heat then also shifts their frequencies, which is left out, and can change the value by a third or more.", "A separate calculation of its harmonic spectrum, by frozen waves, found no imaginary mode at its own wavevectors.", "The remaining notes are on the crystal's structure and ground state.", "Learned potentials relaxed some other structures of this formula and put them higher, and DFT didn't calculate them, so one may still be lower."]}, "run_times": {"this_property": ["Drawing of randomly displaced supercells: 1 s on 4 vCPUs (Intel Xeon).", "r²SCAN single point, 24 runs: from 10 s (110 atoms, 2 k-points) to 27 s (66 atoms, 9 k-points) on 16 vCPUs (AMD EPYC), summing to 6.2 min.", "r²SCAN single point, 12 runs: from 19 s to 24 s (both of those: 88 atoms, 2 k-points) on 4 vCPUs (AMD EPYC), summing to 4.3 min.", "r²SCAN DFPT permittivity and Born charges with their ground state (22 atoms, 3×3×3 k-mesh, further k-points of its own for the field's response): 13 s on 16 vCPUs (AMD EPYC).", "phono3py and FourPhonon, phonon Boltzmann transport with three-phonon scattering and randomly sampled four-phonon processes, after a fit of force constants to given forces (22 atoms, 343 three-phonon q-points): 92 s on 16 vCPUs (AMD EPYC).", "Together these used 2.4 vCPU-hours."]}}